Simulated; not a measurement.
{"formula": "Zr6NiZn2", "space_group": "P-62m", "property": "optical response and colour of a metal", "method": {"name": "r²SCAN", "program": "dft", "known_error": "In our tests on 21 metals, its reflectance near 633 nm missed the measured one by 4 percentage points in the median, but by 19 to 28 in copper, TiN and AuAl₂, and in an earlier test by 38 in VN."}, "notes": ["The spectrum is that of independent particles, without local fields or spin–orbit coupling. The free electrons' damping isn't calculated, but taken as 0.1 eV. The transitions between bands are smeared by 0.1 eV, and their lifetimes, which would smooth peaks and dips, are left out.", "A reflectance is a flat surface's at normal incidence, and the colour is that of its mirror reflection in daylight. They and ε are means over polarisations. The film is free-standing and has that mean ε, and the sunlight is AM1.5G. The sphere is far smaller than the wavelength, and a value for a range is a mean over photon energy. The dip is the lowest clear local minimum from 390 to 750 nm, and its place is only rough.", "These are the figures of the magnetic order that is given, and can change much with that order. The plasma energy and colour can be far off if the moments are false.", "The lowest plasmon is taken as the first energy at which ε₁ rises through zero with an ε₂ under 2, or under 5 if that zero is sharp. The strongest peak of energy loss can lie far higher. Over 8 eV ε₁ often grazes zero, so the plasmon can be many eV wide, and another zero could have counted. Its energy hasn't been tested against measurement."], "caution": "The crystal's structure or ground state is in some doubt; see the notes after the results.", "values": {"unscreened_plasma_energy_of_free_electrons_eV": 3.26, "least_unscreened_plasma_energy_over_polarisations_eV": 2.15, "polarisation_of_plasmon_and_onset": "along c", "lowest_plasmon_eV": 15.92, "interband_onset_eV": null, "reflectance_percent": {"450 nm": 59, "550 nm": 57, "633 nm": 57, "650 nm": 56}, "permittivity_at_633_nm": {"ε1": 0.86, "ε2": 26}, "dip_in_reflectance": {"wavelength_nm": 700, "reflectance_percent": 52}, "interband_ε2": {"0.5 eV": 94, "0.75 eV": 50, "1 eV": 34, "1.25 eV": 26, "1.5 eV": 24, "2 eV": 25, "3 eV": 12, "5 eV": 8.1}, "colour_CIELAB": {"L*": 81, "a*": -1, "b*": 0, "C*": 1}, "sunlight_absorbed_by_an_opaque_piece_percent": 40, "daylight_through_a_10_nm_film_percent": 19, "width_of_hyperbolic_range_eV": 0.0, "absorption_of_a_small_sphere_in_water_um2_per_um3": {"400 to 700 nm": 15, "700 to 1350 nm": 5.4}, "mean_interband_ε2_from_800_to_2500_nm": 41}, "structure": {"cell": {"a": 7.877, "c": 3.317}, "sites": [["Zr", "3f", 0.403, 0, 0], ["Zr", "3g", 0.7462, 0, 0.5], ["Ni", "1a", 0, 0, 0], ["Zn", "2d", "1/3", "2/3", 0.5]], "relaxed_in": "r²SCAN", "starting_structure": "a calculated one from the Alexandria database"}, "ground_state": {"method": "r²SCAN", "program": "dft", "energy_above_hull_meV_per_atom": 21, "magnetic_order": "ferromagnetic", "kind_of_order_is_decided_in_this_method": false}, "notes_on_the_results": {"notes": ["The free electrons' plasma energy is 3.26 eV (2.2 across c and 4.7 along c). The plasmon is given for light polarised along c, where the crystal conducts best. That polarisation's ε₁ first rises through zero at 1.70 eV, but with an ε₂ of 20 that is too damped to count as a plasmon. The lowest zero that is sharp, or has little loss, is the plasmon at 15.92 eV.", "For light polarised along c, the ε₂ of the transitions between bands is already over 1 at 0.3 eV, the lowest energy that is looked at, so no onset is given. A clear window, in which it stays under 1 just above the plasmon, is looked for only where the plasmon lies under 5 eV.", "At 633 nm, by axis, ε is 2.9 + 25i across c and −3.3 + 28i along c. Depending on the polarisation, it reflects 55% across c and 61% along c, a contrast of 6 points.", "The absorption of a small sphere of it in water has no strong, clear peak between 0.5 and 5 eV, but rises to 67 μm² per μm³ by 5 eV. The sphere's plasmon needs ε₁ near −3.5 and a small ε₂.", "From 1.21 eV to 1.69 eV, ε₁ is negative for one polarisation and positive for another, and that is the widest of several such stretches. But to count as hyperbolic it has to be larger in size than ε₂ in both, and no such range is 0.05 eV wide. Within that stretch it comes nearest at 1.44 eV, where ε is 2.4 + 25i across c and −7.4 + 23i along c.", "The remaining notes are on the crystal's structure and ground state.", "The magnetic order is undecided, since the lowest states are too close to rank with confidence. DFT often gives a metal weak moments that the real one lacks, so this one's may not be real."]}, "run_times": {"this_property": ["r²SCAN single point with independent-particle optics (9 atoms, 735 k-points, 148 bands, k·p interpolation between the k-points, spin-polarised): 81 s on 16 vCPUs (AMD EPYC)."]}}